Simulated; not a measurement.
{"formula": "Ag2OF3", "space_group": "P-1", "property": "band gap", "method": {"name": "HSE06, without phonons or spin–orbit coupling", "program": "dft", "known_error": "We have no test on such magnets, and in our tests on 44 magnetic insulators of 3d metals HSE06 missed the measured gap by 0.7 eV on average."}, "notes": ["Whether the gap is direct is judged in the zone of the magnetic cell, which is twice as large as the crystal's primitive cell and folds its bands.", "The remaining notes are on the crystal's structure and ground state.", "r²SCAN+rVV10 can choose the wrong magnetic order, or give one to a crystal that really has none."], "caution": "The crystal's structure or ground state is in some doubt; see the notes after the results.", "structure": {"cell": {"a": 4.157, "b": 6.611, "c": 6.631, "alpha": 110.39, "beta": 102.48, "gamma": 93.69}, "sites": [["Ag", "2i", 0.3666, 0.1317, 0.1747], ["Ag", "2i", 0.0621, 0.4214, 0.756], ["O", "2i", 0.3991, 0.9836, 0.5505], ["F", "2i", 0.0436, 0.1686, 0.8743], ["F", "2i", 0.4336, 0.5607, 0.2346], ["F", "2i", 0.0761, 0.7016, 0.6779]], "relaxed_in": "r²SCAN+rVV10", "starting_structure": "a calculated one from the Alexandria database"}, "values": {"band_gap_eV": 1.8, "gap_type": "indirect", "least_direct_gap_eV": 1.84, "sizes_of_the_largest_moments_within_atomic_spheres_μB": {"Ag": 0.55, "O": 0.53}}, "ground_state": {"method": "r²SCAN+rVV10", "program": "dft", "energy_above_hull_meV_per_atom": 43, "band_gap_eV": 0.35, "magnetic_order": "antiferromagnetic"}, "notes_on_the_results": {"notes": ["The remaining notes are on the crystal's structure and ground state.", "The crystal's relaxation moved far from the starting structure.", "The crystal's strongest bonds, judged by their lengths, formed layers before its relaxation, and now form a three-dimensional network."]}, "run_times": {"this_property": ["HSE06 single point with band energies (24 atoms, 3×3×3 k-mesh, bands at 11 k-points, spin-polarised): 2.4 min on 16 vCPUs (AMD EPYC)."]}}